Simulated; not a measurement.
{"formula": "Na3Eu(CO3)3", "space_group": "Ama2", "property": "orbital make-up of the electronic states", "method": {"name": "r²SCAN, with Löwdin's projections of the states", "program": "our DFT code", "known_error": "In our tests on 61 crystals, our DFT code and VASP agreed within 0.05 eV on a centre and 1 point on a share nine times in ten, but another choice of orbitals often changes a share by 10 to 60% of itself, and typically moves a centre by 0.1 eV, or by 0.3 for an early metal's d and 0.7 for a metal's p."}, "notes": ["Our DFT code projects the states on free atoms' orbitals, made orthogonal by Löwdin's method, and our own script averages over energy, so counts and shares are approximate.", "A shell's centre is the mean energy of the middle 80% of its filled states, over all its element's atoms, and its marks are the means around their 10% and 90% points. Its count includes its share of the bonds, so a formally empty shell has one too.", "What a shell has below the lowest energy that is counted, as in the 2s bands of N, O and F, is left out, so its count can be short.", "Energies are from the valence-band top, and states are counted down to −12 eV. A shell may have gaps between its marks, so its centre is a mean and needn't be a level. Weight in a distant band can pull a mark far out, and the centre too.", "The shares of the highest filled and the lowest empty state are means over any states that are degenerate with them. Those within 0.3 eV can differ, since a flatter band nearby can outweigh that state.", "The rest of the states lies in shells that aren't named, such as most elements' outer s, or in no orbital, as between the atoms. Most metals' empty p shells aren't projected on, so their neighbours' counts and shares take in part of that weight.", "The d shell of Eu is wide enough to take in part of the neighbours' states, so its weight in the filled states can be too high.", "These states are calculated without spin–orbit coupling, which would split Eu 4f.", "The remaining notes are on the crystal's structure and ground state.", "r²SCAN puts Eu's filled 4f levels too high, which narrows the gap of a compound of divalent Eu or closes it, and its volume can be 5% too small. It also binds trivalent Eu too weakly, by about 0.6 eV for each Eu atom beyond its usual error, in our test against measurement.", "Beside the open 4f shell of trivalent Ce, Eu or Yb, the gap in r²SCAN usually opens at the 4f levels, and was 4 to 8 times too narrow in our tests on five oxides.", "r²SCAN can choose the wrong magnetic order, or give one to a crystal that really has none."], "caution": "The crystal's structure or ground state is in some doubt; see the notes after the results.", "structure": {"cell": {"a": 9.941, "b": 11.006, "c": 7.144}, "sites": [["Na", "4a", 0, 0, 0], ["Na", "4b", 0.25, 0.0164, 0.3189], ["Na", "4b", 0.25, 0.2936, 0.4327], ["Eu", "4b", 0.25, 0.2266, 0.9293], ["C", "4b", 0.25, 0.0105, 0.703], ["C", "8c", 0.0011, 0.2976, 0.7582], ["O", "4b", 0.25, 0.0076, 0.8858], ["O", "4b", 0.25, 0.1146, 0.6231], ["O", "4b", 0.25, 0.4118, 0.1094], ["O", "8c", 0.0098, 0.1984, 0.8507], ["O", "8c", 0.1101, 0.3584, 0.7273], ["O", "8c", 0.1127, 0.1624, 0.2011]], "relaxed_in": "r²SCAN", "starting_structure": "a measured one from the Crystallography Open Database"}, "values": {"filled_shells": {"Eu 5d": {"electrons_per_atom": 1.1, "centre_eV": -4.13, "lower_mark_eV": -7.5, "upper_mark_eV": -1.0}, "Eu 4f": {"electrons_per_atom": 6.2, "centre_eV": -0.96, "lower_mark_eV": -1.8, "upper_mark_eV": -0.3}, "C 2p": {"electrons_per_atom": 1.4, "centre_eV": -6.05, "lower_mark_eV": -6.6, "upper_mark_eV": -5.5}, "O 2p": {"electrons_per_atom": 4.8, "centre_eV": -3.23, "lower_mark_eV": -7.1, "upper_mark_eV": -0.9}}, "shares_within_0.3_eV_of_the_valence_band_top_percent": {"Eu 4f": 50, "O 2p": 48, "Eu 5d": 1, "the rest": 1}, "shares_within_0.3_eV_of_the_conduction_band_bottom_percent": {"Eu 4f": 80, "O 2p": 18, "Eu 5d": 1, "the rest": 1}, "shares_of_the_highest_filled_state_percent": {"O 2p": 59, "Eu 4f": 39, "Eu 5d": 1, "the rest": 1}, "shares_of_the_lowest_empty_state_percent": {"Eu 4f": 86, "O 2p": 12, "Eu 5d": 1, "the rest": 1}, "other_spins_edge_below_the_valence_band_top_eV": 0.36, "other_spins_edge_above_the_conduction_band_bottom_eV": 3.99, "top_and_bottom_have_opposite_spins": false}, "ground_state": {"method": "r²SCAN", "program": "our DFT code", "energy_above_hull_meV_per_atom": 0, "magnetic_order": "ferromagnetic", "kind_of_order_is_decided_in_this_method": false}, "notes_on_the_results": {"notes": ["The remaining notes are on the crystal's structure and ground state.", "Its Eu has a moment of about 6 μB, which marks it as trivalent, or nearly so. The real trivalent ion has no moment in its ground state, since its orbital moment, which is left out here, cancels its spin. r²SCAN also puts its one empty majority-spin 4f level at or just above the Fermi level, which closes any real gap or makes it far too narrow.", "The magnetic order is undecided, since the lowest states are too close to rank with confidence.", "The gap depends on the order: in r²SCAN and on the same k-points, another state, with opposed spins and no net moment, has a gap that is 0.06 eV wider.", "A distortion to a lower symmetry shifts atoms by up to 0.04 Å, which is averaged out in the structure that is given."]}, "run_times": {"this_property": ["Our DFT code, r²SCAN single point with density of states (64 atoms, 75 k-points, 300-point k-mesh for the density of states, spin-polarised): 27 min on 16 vCPUs (AMD EPYC)."]}}